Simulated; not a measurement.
{"formula": "Y6VO12", "space_group": "R-3", "property": "lattice thermal conductivity", "of": {"temperature_K": 300}, "method": {"name": "harmonic phonons by finite displacements in r²SCAN", "program": "Our DFT code for the forces and phonopy 4.13 for the interpolation, with our own scripts for the force constants and sums", "known_error": "In our tests of r²SCAN, 11 of 136 crystals with a measured structure had an imaginary mode, and in 7 crystals whose lowest mode was at 20i to 73i cm⁻¹, VASP's lay within 9 cm⁻¹ of it."}, "notes": ["The electrons are smeared by 0.15 eV, which weakens any anomaly that comes from the Fermi surface.", "The k-points can move a metal's low modes far: in our tests a denser mesh raised one by half in one metal, and made a large imaginary one real in another.", "The spectrum is that of this magnetic state, and weak moments that the real metal lacks could hide an instability.", "Wavevectors q are in the reciprocal axes of the conventional cell.", "The remaining notes are on the crystal's structure and ground state.", "Without a U, r²SCAN can turn an insulating oxide or halide with moments into a metal.", "r²SCAN can give a metal moments that are too large, or that the real one lacks, and can choose the wrong order."], "caution": "Some of these results are doubtful; see the notes after them.", "values": {"conductivity_W_per_m_K": null}, "structure": {"cell": {"a": 9.662, "c": 9.26}, "sites": [["Y", "18f", 0.0521, 0.2626, 0.6509], ["V", "3a", 0, 0, 0], ["O", "18f", 0.0377, 0.2252, 0.4023], ["O", "18f", 0.0424, 0.1847, 0.891]], "relaxed_in": "r²SCAN", "starting_structure": "a calculated one from the Alexandria database"}, "ground_state": {"method": "r²SCAN", "program": "our DFT code", "energy_above_hull_meV_per_atom": 99, "magnetic_order": "ferromagnetic"}, "notes_on_the_results": {"notes": ["No conductivity was calculated, since the Boltzmann equation needs every phonon to be real.", "The imaginary modes weren't calculated again with more k-points, although too few can make one where the bands are steep.", "There are imaginary modes at 2 of the 4 wavevectors that were calculated. The lowest calculated mode is 54i cm⁻¹ at q = (1/2, 0, 1/2). It has 70% of its kinetic energy on Y, 17% on O and 13% on V, and moves the atoms mostly perpendicular to c. V moves furthest. So in r²SCAN the crystal would distort at 0 K, but that functional can invent such a mode in a magnetic metal. In our test it gave a stable ferromagnet (hcp Co) a mode of about 250i cm⁻¹ in two codes, where PBEsol has a real one at 266 cm⁻¹.", "The remaining notes are on the crystal's structure and ground state.", "The ground state's Fermi level lies about 0.1 eV below a gap of about 2.1 eV, with 1 hole between them for every 19 atoms."]}, "run_times": {"this_property": ["Our DFT code, r²SCAN single point, 92 runs (spin-polarised): from 18 s (19 atoms, 160 k-points) to 3.0 min (38 atoms, 80 k-points) on 16 vCPUs (AMD EPYC), summing to 2.2 h.", "phonopy, phonon spectrum and thermal properties from given force constants (19 atoms): 2 s on 4 vCPUs (AMD EPYC).", "phonopy, phonon density of states from given force constants (19 atoms): 2 s on 4 vCPUs (AMD EPYC).", "Together these used 34 vCPU-hours."]}}